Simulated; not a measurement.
{"formula": "Ce2GeNbN5", "space_group": "Cmc2_1", "property": "plasma frequency and Fermi velocity", "method": {"name": "r²SCAN", "program": "The DFT code and BoltzTraP2 26.3.1", "known_error": "In our tests on 28 metals, its plasma frequencies missed the measured ones by 13% in the median and were mostly too high, most of all in the magnets Fe and FeSn, at 1.7 and 2.6 times the measured."}, "notes": ["BoltzTraP2 interpolated the bands from 648 irreducible k-points. The sums over the Fermi surface are at 300 K, without spin–orbit coupling. The plasma frequency is Drude's, unscreened. All electrons are taken to have one mean free path λ, which isn't calculated. Correlations that make electrons heavier are left out.", "These are the figures of the magnetic order that is given, and can change much with that order.", "Where Ce's 4f states lie at the Fermi level, their correlation can make the real velocity and plasma frequency far lower.", "The remaining notes are on the crystal's structure and ground state.", "r²SCAN leaves the 4f electron of trivalent Ce at the Fermi level, which can make an insulator a metal. A partly filled 4f shell has several states in r²SCAN, and a calculation can end in one that is up to 0.1 eV per atom above the lowest.", "r²SCAN can give a metal moments that are too large, or that the real one lacks, and can choose the wrong order."], "caution": "The crystal's structure or ground state is in some doubt; see the notes after the results.", "values": {"plasma_frequency_eV": 0.95, "rms_fermi_velocity_1e5_m_per_s": 0.9, "resistivity_times_mean_free_path_1e-16_ohm_m2": 60.1, "lowest_plasma_frequency_eV": 0.44, "highest_plasma_frequency_eV": 1.2, "resistivity_times_mean_free_path_along_best_axis_1e-16_ohm_m2": 38.7, "resistivity_times_mean_free_path_along_worst_axis_1e-16_ohm_m2": 146}, "structure": {"cell": {"a": 3.214, "b": 13.874, "c": 10.427}, "sites": [["Ce", "4a", 0, 0.1214, 0], ["Ce", "4a", 0, 0.1345, 0.4415], ["Ge", "4a", 0, 0.4945, 0.243], ["Nb", "4a", 0, 0.2278, 0.7144], ["N", "4a", 0, 0.0569, 0.6771], ["N", "4a", 0, 0.2836, 0.0778], ["N", "4a", 0, 0.2943, 0.3489], ["N", "4a", 0, 0.3692, 0.7079], ["N", "4a", 0, 0.5004, 0.4211]], "relaxed_in": "r²SCAN", "starting_structure": "a calculated one from the Alexandria database"}, "ground_state": {"method": "r²SCAN", "program": "dft", "energy_above_hull_meV_per_atom": 52, "magnetic_order": "antiferromagnetic", "kind_of_order_is_decided_in_this_method": false}, "notes_on_the_results": {"notes": ["The plasma frequency is 1.20 eV along a, 1.04 along c and 0.44 along b, with a root mean square of 0.95. On their own k-mesh, these sums have 0.55 states per eV and atom at the Fermi level.", "The resistivity times λ is 38.7 × 10⁻¹⁶ Ω m² along a, 57.9 along c and 146 along b, with a harmonic mean of 60.1.", "The remaining notes are on the crystal's structure and ground state.", "The magnetic order is undecided, since the lowest states are too close to rank with confidence."]}, "run_times": {"this_property": ["r²SCAN single point with band energies, 5 runs (18 atoms, 432 k-points, spin-polarised): from 41 s (bands at 124 k-points) to 4.8 min (bands at 320 k-points) on 16 vCPUs, summing to 13 min.", "BoltzTraP2, band interpolation and Boltzmann transport, 3 runs (18 atoms, 12 bands): from 6 s (124 irreducible k-points) to 6 s (648 irreducible k-points) on 4 vCPUs (Intel Xeon), summing to 18 s.", "Together these used 3.4 vCPU-hours."]}}